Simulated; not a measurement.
{"formula": "Hf2FeSb", "space_group": "P2_1/m", "property": "altermagnetism and spin splitting", "method": {"name": "r²SCAN", "program": "dft", "known_error": "Its classing of a given order agreed with a second analysis for all 137 antiferromagnets in our tests, so it is as sure as the calculated order and structure."}, "notes": ["The values leave out spin–orbit coupling.", "The remaining notes are on the crystal's structure and ground state.", "r²SCAN puts the magnetic metals Cr, Fe and Co too low in energy beside many of their compounds, so one that has been made can seem unstable, most of all where that element is among its competing phases.", "r²SCAN can give a metal moments that are too large, or that the real one lacks, and can choose the wrong order."], "structure": {"cell": {"a": 5.682, "b": 3.732, "c": 7.782, "beta": 107.33}, "sites": [["Hf", "2e", 0.1685, 0.25, 0.4053], ["Hf", "2e", 0.7615, 0.25, 0.9456], ["Fe", "2e", 0.1136, 0.25, 0.7879], ["Sb", "2e", 0.6108, 0.25, 0.2877]], "relaxed_in": "r²SCAN", "starting_structure": "a calculated one from the Alexandria database"}, "values": {"is_altermagnet": false, "largest_spin_moment_within_a_sphere_μB": 1.87}, "ground_state": {"method": "r²SCAN", "program": "dft", "energy_above_hull_meV_per_atom": 107, "magnetic_order": "antiferromagnetic"}, "notes_on_the_results": {"notes": ["In the calculated order, spins are parallel out to 3.73 Å, and opposed in all of the Fe–Fe pairs at 4.31 Å and in none at 4.67 Å. The real crystal's pattern can be another.", "It isn't an altermagnet, since a translation takes one spin's atoms to the other's, which makes the two spins' bands the same at every k-point. None of the orders that were searched is one."]}}